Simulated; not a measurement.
{"material": "amorphous Si₇₃H₂₇ at 1.958 g/cm³", "nominal_atomic_percent": {"H": 27.0, "Si": 73.0}, "how_its_cells_were_made": "Learned potentials (NEPs) cooled 6 melts of about 126 atoms (starting temperature 2000 to 2300 K) at 18 to 290 K/ps, at the stated density. Of several coolings of each, the amorphous one of lowest energy was annealed by the learned potential PET-MAD. The amorphous ones were 6 from NEP89. VASP, in r²SCAN+rVV10 without spin, then relaxed each glass's atoms at 0 K. Springs hindered gas molecules from forming while it was hot. The density is an input. So fast a quench leaves far more dangling bonds than a real film has, and the composition may really crystallise or unmix.", "cells": 6, "density": {"method": "It's an input.", "g_per_cm3": 1.96}, "pressure": {"method": "The static pressure at that density, in r²SCAN+rVV10 by our DFT code.", "known_error": "It was within 1.5 GPa of VASP's in 19 films. It depends on the quench, and isn't a prediction of a deposited film's stress.", "gpa": 1.1}, "thermal_conductivity": {"method": "Calculated by the harmonic theory of Allen and Feldman, in r²SCAN+rVV10 without spin, by our plane-wave PAW DFT code. That relaxed each cell's atoms again at its volume, to 0.003 eV/Å, and found its force constants by perturbation theory, at 500 eV and the k-point (¼, ¼, ¼). They were interpolated to 4×4×4 wavevectors, with the long-ranged forces of the Born charges. Those forces are left out in cells 1 and 5, where the filled and empty levels at that k-point, which may be a defect's, lie within 0.5 eV, and the levels there are smeared by 0.05 eV. A mode's diffusivity sums its couplings to the others by the heat flux, and we gave that sum's delta function a Gaussian's standard deviation of 1.1 meV, which is four spacings of the lower half of the modes. The modes have Bose–Einstein statistics, and the structure is frozen at every temperature. Anharmonicity, the long free paths of sound waves, any electrons' heat and a film's interfaces are left out.", "known_error": "It failed its check, and can read far too low. For 17 films of silicon nitride, silicon and carbon at room temperature, it gave a median 0.7 of the measured value, and 0.4 to 1.0 for eight in ten. It told them apart no better than one constant does. Hydrogenated silicon came out at a third of the measured value, and a bulk diamond-like carbon at under a tenth. Three carbon films read 0.8 to 1.5 at room temperature, and 0.4 to 0.9 at 100 K.", "numerical_tests": "In tests on ten networks' cells, more k-points moved the value at 300 K by 1% or less, and the Born charges' forces by up to 3%. Twice the atoms raised silicon's by 11%. VASP's force constants, with our own sum, agreed within about 1% in one cell.", "at_300_k_w_per_m_k": 0.513, "its_standard_error_over_the_cells": 0.01, "by_cell_at_300_k_w_per_m_k": {"1": 0.498, "2": 0.496, "3": 0.538, "4": 0.502, "5": 0.555, "6": 0.488}, "thermal_diffusivity_at_300_k_mm2_per_s": 0.318, "by_temperature_w_per_m_k": {"100 K": 0.319, "150 K": 0.408, "200 K": 0.46, "250 K": 0.492, "300 K": 0.513, "400 K": 0.537, "500 K": 0.549, "600 K": 0.556}}, "minimum_thermal_conductivity": {"method": "Cahill and Pohl's formula, for comparison, with the speeds of sound from Voigt's averages of VASP's r²SCAN+rVV10 elastic constants. For those a learned potential proposed how the ions follow a strain.", "known_error": "For 17 films, the value at 300 K was a median 0.75 of the measured one, and 0.55 to 1.5 for eight in ten. It told them apart no better than one constant does.", "longitudinal_and_transverse_speeds_km_per_s": [6.46, 3.76], "at_300_k_w_per_m_k": 0.99, "at_high_temperature_w_per_m_k": 1.1}, "thermodynamics": {"method": "Our harmonic sums over the same r²SCAN+rVV10 modes of our DFT code, at constant volume.", "known_error": "They weren't checked against measurements. They leave out anharmonicity, expansion, the glass transition and the configurational entropy.", "heat_capacity_j_per_g_k": {"100 K": 0.32, "150 K": 0.496, "200 K": 0.64, "250 K": 0.747, "300 K": 0.825, "400 K": 0.925, "500 K": 0.985, "600 K": 1.03}, "vibrational_entropy_at_300_k_j_per_k_and_mole_of_atoms": 17.1, "zero_point_energy_mev_per_atom": 98.6}, "vibrations": {"method": "Our sums over the same harmonic r²SCAN+rVV10 modes and Allen–Feldman diffusivities of our DFT code, with the cells pooled. A participation ratio is 1 where all atoms share a mode's energy equally.", "known_error": "They weren't checked against measurements. In four cells of various glasses, VASP's wavenumbers agreed within about 5 cm⁻¹ (root mean square). So small a cell describes the lowest band poorly, and overstates a localised mode's participation ratio.", "columns": ["per cent of the modes", "their mean diffusivity in mm²/s", "per cent of the conductivity at 300 K", "their mean participation ratio at Γ", "per cent of the infrared intensity at Γ, by the Born charges of cells 2, 3, 4 and 6"], "by_wavenumber_per_cm": {"0 to 100": [5.5, 0.94, 23.7, 0.36, 0.6], "100 to 200": [21.1, 0.467, 43.2, 0.43, 1.6], "200 to 300": [8.8, 0.355, 12.7, 0.3, 1.3], "300 to 400": [11.8, 0.245, 10.5, 0.35, 1.4], "400 to 500": [20.7, 0.117, 7.7, 0.3, 3.2], "500 to 600": [10.8, 0.043, 1.3, 0.12, 11.0], "600 to 700": [8.7, 0.044, 0.9, 0.06, 34.6], "700 to 800": [1.9, 0.021, 0.1, 0.03, 6.6], "800 to 900": [0.9, 0.004, 0.0, 0.03, 4.3], "900 to 1000": [0.7, 0.004, 0.0, 0.03, 1.3], "2000 to 2100": [0.8, 0.0, 0.0, 0.01, 4.4], "2100 to 2200": [6.8, 0.005, 0.0, 0.02, 17.5], "2200 to 2300": [1.2, 0.003, 0.0, 0.01, 1.5]}}, "dielectric_response": {"method": "Perturbation theory in r²SCAN+rVV10 by our DFT code, on a shifted 2×2×2 mesh, with the ions' part from the harmonic modes at Γ. One soft mode can dominate that part in a cell, so these are medians over cells 2, 3, 4 and 6.", "known_error": "These weren't checked against measurements, and defect levels in a quenched cell's gap can inflate them. In 16 cells the electronic constant was a median 7% above that of a method in VASP, and the static one 11%.", "electronic_dielectric_constant": 11.2, "static_dielectric_constant": 12.9, "mean_born_charges_e": {"H": -0.58, "Si": 0.22}}, "run_times": ["r²SCAN+rVV10 relaxation, perturbation theory and Allen–Feldman sums in our DFT code, 2 runs (125 to 126 atoms): 1,902 to 2,303 s each on 16 vCPUs (AMD EPYC).", "r²SCAN+rVV10 relaxation, perturbation theory with a field and Allen–Feldman sums in our DFT code, 4 runs (126 atoms): 2,048 to 2,549 s each on 16 vCPUs (AMD EPYC)."]}